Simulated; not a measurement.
{"formula": "Zr6NbIn5", "space_group": "Cmmm", "property": "plasma frequency and Fermi velocity", "method": {"name": "r²SCAN", "program": "The DFT code and BoltzTraP2 26.3.1", "known_error": "In our tests on 28 metals, its plasma frequencies missed the measured ones by 13% in the median and were mostly too high, most of all in the magnets Fe and FeSn, at 1.7 and 2.6 times the measured."}, "notes": ["BoltzTraP2 interpolated the bands from 2502 irreducible k-points. The sums over the Fermi surface are at 300 K, without spin–orbit coupling. The plasma frequency is Drude's, unscreened. All electrons are taken to have one mean free path λ, which isn't calculated. Correlations that make electrons heavier are left out."], "structure": {"cell": {"a": 4.506, "b": 13.87, "c": 8.351}, "sites": [["Zr", "4k", 0, 0, 0.2416], ["Zr", "8n", 0, 0.3343, 0.2417], ["Nb", "2b", 0.5, 0, 0], ["In", "2c", 0.5, 0, 0.5], ["In", "4i", 0, 0.1603, 0], ["In", "4j", 0, 0.1686, 0.5]], "relaxed_in": "r²SCAN", "starting_structure": "a calculated one from the Alexandria database"}, "values": {"plasma_frequency_eV": 2.59, "rms_fermi_velocity_1e5_m_per_s": 3.01, "resistivity_times_mean_free_path_1e-16_ohm_m2": 23.9, "lowest_plasma_frequency_eV": 2.21, "highest_plasma_frequency_eV": 2.82, "resistivity_times_mean_free_path_along_best_axis_1e-16_ohm_m2": 19.9, "resistivity_times_mean_free_path_along_worst_axis_1e-16_ohm_m2": 32.3}, "ground_state": {"method": "r²SCAN", "program": "dft", "energy_above_hull_meV_per_atom": 32, "magnetic_order": "none"}, "notes_on_the_results": {"notes": ["The plasma frequency is 2.82 eV along a, 2.70 along b and 2.21 along c, with a root mean square of 2.59. On their own k-mesh, these sums have 0.62 states per eV and atom at the Fermi level.", "The resistivity times λ is 19.9 × 10⁻¹⁶ Ω m² along a, 22.5 along b and 32.3 along c, with a harmonic mean of 23.9."]}, "run_times": {"this_property": ["r²SCAN single point with band energies, 10 runs (12 atoms, 162 k-points): from 13 s (bands at 60 k-points) to 50 s (bands at 1,251 k-points) on 16 vCPUs (AMD EPYC), summing to 4.7 min.", "BoltzTraP2, band interpolation and Boltzmann transport, 5 runs (12 atoms, 8 bands): from 3 s (60 irreducible k-points) to 46 s (2,502 irreducible k-points) on 4 vCPUs (AMD EPYC), summing to 63 s.", "Together these used 80 vCPU-minutes."]}}